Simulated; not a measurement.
{"film": "amorphous In–Ga–Zn oxide (In:Ga:Zn = 10:1:1)", "defect": "one H in an oxygen vacancy", "series": "Single H atoms in oxygen vacancies in amorphous In–Ga–Zn oxide (In:Ga:Zn = 10:1:1), from site to site", "method": "Plane-wave PAW DFT in our DFT code, at the one k-point (¼, ¼, ¼) and at the film's own fixed lattice. r²SCAN found the structures, with the middle of a smooth cutoff at 330 eV in the searches and then at 540 eV. HSE06, DD-PBE0 and HISS are single points at those structures, at 510 eV. DD-PBE0 has 1/ε∞ = 0.25 of exact exchange, by the film's calculated ε∞, and HISS is a double range-separated hybrid. An even number of electrons was relaxed without spin, and then tested for a lower magnetic state in r²SCAN, but in the hybrids only at saddles with a narrow gap. \"HSE06, relaxed\" is no single point, but has each structure converged again in HSE06. At each charge DFT relaxed starting structures about the site, and for a full shell that stayed there a learned potential proposed more. The lowest form at the site was taken, which needn't be the lowest in the cell. Where hops were searched, it then settled, step by step, into any lower minimum that it reaches with its electrons kept, either over less than 0.2 eV or, if that minimum is no hop away, by a way no higher than its lowest hop. Values are for the settled form unless they say otherwise. Only forms with the H on metal were searched, and a hydroxyl beside trapped electrons may lie lower. Further electrons count as the defect's if a metal within 4.2 Å of the H has a good share of them, so their trap may be a new bond beside it. Some starts at −1 moved metals or an O by 1 to 3 Å to make room for one, and how fast such a form arises is unknown. The learned potential followed up only the first round of those starts, and only where that gave a new or lower form. A formation energy has the Fermi level at the conduction edge, counts O from ½O₂ and H from ½H₂ at rest, and has Kumagai and Oba's correction for a charge's images. A level (q/q′) is the Fermi level at which those charges tie. Levels are counted from the same method's conduction edge in the perfect cell, with its atoms at rest, so a negative one is in the gap and a positive one in the band. That edge is at Γ, from a 2×2×2 mesh. Electrons that spread over more than a quarter of the atoms are the band's, and give no value. Atoms' shares and charges, lengths and harmonic wavenumbers are r²SCAN's. A free energy adds the ideal gas and three modes for each atom that comes or goes, and no other change in the film's vibrations or edges. To see whether the glass itself had relaxed, each full shell's form was undone, with any missing O put back in the best of up to 25 holes. A form one hop away wasn't, and may include such a gain. It's the end of one of the lowest few hops, and others may end lower. In, Ga and Zn count as bonded to O within 2.65, 2.35 and 2.5 Å, and to H within 2.45, 2.2 and 2.25. A bond to O is broken or made if it passes that by 0.15 Å on both sides. Coordinates are in Å from the O, the vacant site, the H or the middle of two H.", "film's_making": "The film is modelled by 7 cubic, periodic and stoichiometric cells of 177 atoms, with no surface and no hydrogen of their own. A learned potential cooled each from a melt, at 30 K/ps from 1,900 to 700 K, at no pressure. Most compositions were cooled more slowly, but those like this one then tend to crystallise. 1 more of this film's cells was dropped for beginning to crystallise. r²SCAN relaxed the cells to zero pressure, though a cube keeps a shear stress of about 1 GPa, and aged them: it put a vacancy (neutral, and +2) or a proton at each O, or a hydride beside each metal atom, relaxed, undid that and relaxed again, and kept any form that was over 0.04 eV lower with no O–O or metal–metal bond. A wider search can still find lower ones. A sputtered or ALD film isn't made so, and its structure may differ.", "known_errors": "At 34 sites r²SCAN's search was repeated with twice the effort and another seed. Of their 60 forms, 49 kept their energy within 0.05 eV. Seven came out lower, by up to 0.4 eV (about 30% of r²SCAN's gap), and four higher, by up to 0.75. Forms in five compositions were relaxed again in cells eight times as large, in r²SCAN at the lower cutoff and with no new search. Some bare vacancies then gave their electrons to the band, and fell by 0.4 to 1.5 eV (30% of r²SCAN's gap or more), so the small cell can hold forms that a film wouldn't. They were all three neutral ones whose filled level lay within 0.3 eV of the conduction edge, three of 13 from there to 0.7, and seven of nine at +1 within 0.6, but none of 13 deeper forms. With electrons kept at the defect, 39 levels moved by 0.05 eV (root mean square; 4% of that gap), and 81 formation energies by 0.06, but 20 others, in which more than five atoms move over 0.5 Å, by 0.18 (15%). At the same structures, 16 r²SCAN levels differed in VASP by 0.04 eV, and 40 formation energies by 0.07 (root mean squares; 3 and 5% of the gap). From each method's conduction edge, 29 levels lay on average 0.57 eV higher in r²SCAN than in the RPA with G₀W₀'s edge, and 0.40 higher in HSE06 (19 and 14% of G₀W₀'s gap). DD-PBE0's and HISS's differed from the RPA's by 2 and 5% of it (root mean squares), though their gaps are 17% wider. Those tests were made before starts that rearrange the film were added at −1. With about twice the starts, that form's energy then stayed within 0.05 eV at 11 of 16 sites, fell at two, by up to 0.7 eV (about half of r²SCAN's gap), and rose at three, by up to 0.5. In cells eight times as large, 20 forms with two electrons trapped beside one H were relaxed again too. Five of the nine whose filled level lay over r²SCAN's conduction edge or within 0.3 eV of it gave them to the band, but none of 11 deeper ones. With their electrons kept, their levels moved by 0.05 eV (root mean square; 3% of r²SCAN's gap). ", "lab_check": "We found no measured thermodynamic level or formation energy of this defect in an amorphous film, so those and their trends with composition are unchecked. In crystalline ZnO, r²SCAN makes H on an O site a shallow donor, as is observed. Five of hydrogen's harmonic wavenumbers in crystalline ZnO and In₂O₃ were 5.3% from measured ones in r²SCAN (root mean square, with the stretches' anharmonicity taken out), which just misses our bar of 5%. This defect's two were 8% low and 5% high. HSE06's gap of amorphous InGaZnO₄ is 21% under measured ones, and DD-PBE0's and HISS's are 8 to 9% over.", "cell": {"atoms": "In60 Ga6 Zn6 O105", "side_Å": 13.31, "film's_density_g/cm³": 6.57}, "site": "cell 6, site 133 (In4), an O that was chosen at random, apart from its cell's others", "that_O_in_the_perfect_film": {"its_metals_(and_how_many_O_each_has)": "In at 2.09 Å (5 O), In at 2.13 Å (5 O), In at 2.22 Å (6 O), In at 2.60 Å (6 O)", "Bader_charge_e": -1.29, "electron's_potential_energy_over_the_mean_at_O_eV": 0.02, "atoms_within_3.5_Å_xyz": "O 0.00 0.00 0.00; In 0.24 -1.99 0.61; In -1.95 0.71 -0.49; In 0.49 1.79 1.22; In 0.67 -0.29 -2.49; O 1.06 -2.12 -1.42; O -0.94 1.30 -2.27; O -1.50 2.61 0.46; O 1.35 2.74 -0.42; O -0.53 -1.72 2.61; O -0.79 1.30 2.85; O -3.11 -0.02 1.14; O -2.85 -0.92 -1.47; O 1.97 1.00 2.53; O 2.24 -2.26 1.32"}, "cell's_gap_eV": {"r²SCAN": 1.04, "HSE06": 2.03, "DD-PBE0": 2.72, "HISS": 2.94, "HSE06, relaxed": 2.1}, "calculated_static_permittivity_in_the_correction": 14.6, "charges": [{"charge": "+1", "starting_structures": "28", "hydrogen_is": "H on metal", "hydrogen": [{"nearest_O_Å": 2.721, "its_metals": "In at 1.95 Å (4 O), In at 2.02 Å (4 O)", "Bader_charge_e": -0.49}], "from_the_chosen_site_Å": 0.43, "film's_change": {"furthest_move": "In by 0.50 Å", "bonds_made": "1 In–O"}, "atoms_within_3.5_Å_xyz": "H 0.00 0.00 0.00; In 0.44 -1.87 0.30; In -1.68 0.81 -0.80; In 0.75 2.11 0.98; O 0.91 -1.85 -1.77; O -0.29 -1.60 2.28; O -0.57 1.33 -2.50; O -0.55 1.44 2.49; O -2.86 0.12 0.80; O -1.21 2.73 0.10; O 1.64 2.68 -0.78; O -2.60 -0.79 -1.80; In 0.95 -0.23 -3.14; O 2.22 1.17 2.19; In -1.92 -0.39 2.74; O 2.47 -2.11 0.91", "H's_wavenumbers_cm⁻¹": [1242, 767, 708], "formation_energy_eV": {"r²SCAN": 2.69, "HSE06": 2.65, "DD-PBE0": 2.96, "HISS": 3.29, "HSE06, relaxed": 2.69}, "of_which_the_images'_correction_in_r²SCAN_eV": 0.09, "a_lower_form_one_hop_away": {"hop": "from H on metal to a hydroxyl", "barrier_in_r²SCAN_eV": 1.19, "formation_energy_eV": {"r²SCAN": 2.48, "HSE06": 2.35, "DD-PBE0": 2.66, "HISS": 3.11, "HSE06, relaxed": 2.38}}, "to_add_for_a_free_energy_eV": {"for its H, against 0.05 bar of H₂": {"100 °C": 0.28, "250 °C": 0.4}, "note": "Those two gases can't be in equilibrium together. In H₂, water sets a far lower potential for O, which wasn't calculated."}}, {"charge": "0", "starting_structures": "8, of which 4 gave electrons to the conduction band", "hydrogen_is": "H on metal", "hydrogen": [{"nearest_O_Å": 2.764, "its_metals": "In at 1.87 Å (4 O), In at 1.95 Å (4 O)", "Bader_charge_e": -0.47}], "trapped_electrons": {"of_the_highest_filled_level": "In with 4 O has 21% (and gains 0.44 e), In with 5 O has 13% (and gains 0.25 e)", "closest_of_those_metals": "In–In at 2.99 Å, against 4.26 in the perfect film"}, "from_the_chosen_site_Å": 0.55, "film's_change": {"furthest_move": "In by 3.08 Å", "move_over_0.5_Å": "2 In, 2 Zn and 9 O", "bonds_broken": "8 In–O and 4 Zn–O", "bonds_made": "5 In–O and 4 Zn–O"}, "trapped_electrons'_Kohn–Sham_level_eV": {"r²SCAN": -0.25, "HSE06": -0.77, "DD-PBE0": -1.43, "HISS": -1.38, "HSE06, relaxed": -0.74}, "formation_energy_eV": {"r²SCAN": 4.92, "HSE06": 4.52, "DD-PBE0": 4.53, "HISS": 4.69, "HSE06, relaxed": 4.45}}, {"charge": "−1", "starting_structures": "72, of which 56 gave electrons to the conduction band and 1 trapped their charge elsewhere in the film", "hydrogen_is": "H on metal", "hydrogen": [{"nearest_O_Å": 2.798, "its_metals": "In at 1.86 Å (4 O), In at 1.94 Å (4 O)", "Bader_charge_e": -0.47}], "trapped_electrons": {"of_the_highest_filled_level": "In with 4 O has 19% (and gains 0.65 e), In with 5 O has 15% (and gains 0.48 e)", "closest_of_those_metals": "In–In at 2.75 Å, against 4.26 in the perfect film"}, "from_the_chosen_site_Å": 0.68, "film's_change": {"furthest_move": "In by 3.05 Å", "move_over_0.5_Å": "2 In, 2 Zn and 10 O", "bonds_broken": "8 In–O and 4 Zn–O", "bonds_made": "5 In–O and 4 Zn–O"}, "atoms_within_3.5_Å_xyz": "H 0.00 0.00 0.00; In 0.53 -1.73 0.40; In -1.45 1.15 -0.59; O -0.19 -1.40 2.42; O 1.46 -1.91 -1.55; O -2.38 -0.44 -1.61; O -2.69 0.48 1.01; O -0.56 1.78 -2.42; O 0.04 1.61 2.60; Zn 1.14 2.57 1.23; In 1.23 0.23 -2.89; O -1.02 3.00 0.39; O 2.54 -1.84 1.09; In 2.95 1.22 -0.98; In -1.69 -0.07 2.92", "H's_wavenumbers_cm⁻¹": [1523, 700, 636], "trapped_electrons'_Kohn–Sham_level_eV": {"r²SCAN": -0.12, "HSE06": -0.66, "DD-PBE0": -1.3, "HISS": -1.17, "HSE06, relaxed": -0.76}, "formation_energy_eV": {"r²SCAN": 5.07, "HSE06": 4.4, "DD-PBE0": 4.11, "HISS": 4.17, "HSE06, relaxed": 4.33}, "of_which_the_images'_correction_in_r²SCAN_eV": 0.01, "to_add_for_a_free_energy_eV": {"note": "Those two gases can't be in equilibrium together. In H₂, water sets a far lower potential for O, which wasn't calculated."}}], "level_(+1/−1)_from_the_conduction_edge_eV": {"r²SCAN": 1.19, "HSE06": 0.87, "DD-PBE0": 0.58, "HISS": 0.44, "HSE06, relaxed": 0.82}, "that_level_with_the_lower_forms_one_hop_away_eV": {"r²SCAN": 1.3, "HSE06": 1.03, "DD-PBE0": 0.73, "HISS": 0.53, "HSE06, relaxed": 0.98}, "stable_charge_at_the_conduction_edge,_before_any_hop": {"r²SCAN": "+1", "HSE06": "+1", "DD-PBE0": "+1", "HISS": "+1", "HSE06, relaxed": "+1"}, "those_methods_agree_on_it": true, "formation_energy_of_this_site's_vacancy_with_no_H,_before_any_settling_elsewhere,_by_charge_eV": {"+2": {"r²SCAN": 2.88, "HSE06": 3.03, "DD-PBE0": 3.66, "HISS": 4.22, "HSE06, relaxed": 3.1}, "0": {"r²SCAN": 3.36, "HSE06": 3.08, "DD-PBE0": 3.1, "HISS": 3.49, "HSE06, relaxed": 3.08}}, "energy_of_filling_it_from_H₂,_for_each_H,_with_electrons_at_the_conduction_edge_eV": {"from charge 0 to +1": {"r²SCAN": -0.67, "HSE06": -0.44, "DD-PBE0": -0.15, "HISS": -0.21, "HSE06, relaxed": -0.39}, "from charge +2 to +1": {"r²SCAN": -0.19, "HSE06": -0.38, "DD-PBE0": -0.7, "HISS": -0.93, "HSE06, relaxed": -0.41}}, "repeats": [{"method": "Exact exchange with RPA correlation in our DFT code, on r²SCAN's orbitals, with a screening cutoff of 200 eV and at the same k-point and structures. The program warns of so coarse a mesh, but in one InGaZnO₄ cell a 2×2×2 one moved a level and two barriers by under 0.01 eV (about 1% of a barrier). The gap and the edge are G₀W₀'s, on r²SCAN, with a 2×2×2 mesh and a screening cutoff of 100 eV, and the images' correction is r²SCAN's.", "cell's_gap_eV": 2.25, "level_(+1/−1)_from_the_conduction_edge_eV": 0.57}], "notes": ["At charge 0, in r²SCAN, the highest filled level lies over the conduction edge or within 0.6 eV of it, so in a larger cell the band may take its electrons.", "At charge 0, the program warns of unconfirmed_state in r²SCAN, HSE06, DD-PBE0, HISS and relaxed HSE06.", "At charge −1, in r²SCAN, the highest filled level lies over the conduction edge or within 0.3 eV of it, so in a larger cell the band may take its electrons.", "At charge −1, the film doesn't go back once the defect is undone, but in r²SCAN stays 1.40 eV over where it began."], "note_on_the_runs": "A run of rough relaxations has up to four, with the time of all and the steps of the longest.", "run_times": ["rough r²SCAN relaxations of a search, in our DFT code, 13 runs (177 atoms): 35 to 232 s each on 8 vCPUs (AMD EPYC).", "relaxations with a learned potential, and not DFT, 2 runs (177 atoms): 7 to 9 s each on one shared H100.", "rough r²SCAN relaxations of a search, in our DFT code, 32 runs (177 atoms): 178 to 3,063 s each on 4 vCPUs (AMD EPYC, Intel Xeon).", "r²SCAN relaxation and single point, in our DFT code, 4 runs (177 atoms): 190 to 904 s each on 8 vCPUs (AMD EPYC, Intel Xeon).", "single points in HSE06, DD-PBE0, HISS, with the search for lower states, in our DFT code (177 atoms): 1,185 s on 16 vCPUs (AMD EPYC).", "HSE06 relaxation and single point, in our DFT code (177 atoms): 740 s on 16 vCPUs (AMD EPYC).", "r²SCAN force constants by finite differences, in our DFT code, 3 runs (177 atoms): 190 to 344 s each on 8 vCPUs (AMD EPYC, Intel Xeon).", "single points in HSE06, DD-PBE0, HISS, with the search for lower states, in our DFT code, 2 runs (177 atoms): 57 to 220 s each on one H100.", "HSE06 relaxation and single point, in our DFT code, 2 runs (177 atoms): 28 to 94 s each on one H100.", "the molecule O₂ in each method, in our DFT code (2 atoms): 82 s on one H200.", "the molecule H₂ in each method, in our DFT code (2 atoms): 65 s on one H200.", "single point with r²SCAN, then GW, in our DFT code (177 atoms): 45 s on one H100.", "single point with r²SCAN, then the RPA, in our DFT code, 2 runs (177 atoms): 350 to 353 s each on one H100.", "r²SCAN relaxation and single point, in our DFT code (177 atoms): 12 s on one H200.", "single points in HSE06, DD-PBE0, HISS, with the search for lower states, in our DFT code (177 atoms): 38 s on one H200.", "HSE06 relaxation and single point, in our DFT code (177 atoms): 21 s on one H200.", "single points in r²SCAN, HSE06, DD-PBE0, HISS, with the search for lower states, in our DFT code (177 atoms): 131 s on one H200.", "single points in HSE06, with the search for lower states, in our DFT code (177 atoms): 39 s on one H200."]}